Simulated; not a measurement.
{"formula": "RbCaF3", "space_group": "Pm-3m", "property": "band gap", "method": {"name": "HSE06, without phonons or spin–orbit coupling, but for the values that name the coupling", "program": "dft"}, "values": {"band_gap_eV": 8.68, "gap_type": "indirect", "valence_top_at": "R", "conduction_bottom_at": "Γ", "least_direct_gap_eV": 8.82, "least_direct_gap_at": "Γ", "band_gap_with_spin_orbit_eV": 8.67}, "measured": ["Measured: band gap 10.9 eV.", "Measured: band gap 10.8 eV (perovskite, impurity luminescence excitation spectrum)."], "structure": {"cell": {"a": 4.45}, "sites": [["Rb", "1a", 0, 0, 0], ["Ca", "1b", 0.5, 0.5, 0.5], ["F", "3c", 0, 0.5, 0.5]], "relaxed_in": "r²SCAN", "starting_structure": "a measured one from the Crystallography Open Database"}, "ground_state": {"method": "r²SCAN", "program": "dft", "energy_above_hull_meV_per_atom": 0, "band_gap_eV": 7.44, "magnetic_order": "none"}, "notes_on_the_results": {"notes": ["The gap with spin–orbit coupling is HSE06's, less the 0.01 eV that the coupling takes from the gap in r²SCAN on this structure."], "on_the_method": {"known_error": "In our tests on 19 halides to which it gave over 6 eV, HSE06 was 2 eV narrower than the measured gap on average."}}, "run_times": {"this_property": ["HSE06 single point with band energies (5 atoms, 54 k-points, bands at 2 k-points): 7 s on 16 vCPUs (AMD EPYC).", "r²SCAN+SOC single point with band energies (5 atoms, 5×5×5 k-mesh, with a search for the band edges over many further k-points): 4 s on 16 vCPUs (AMD EPYC).", "Together these used 2.9 vCPU-minutes.", "Of these, the runs added for a study of the band edges with spin–orbit coupling (methods run: r²SCAN+SOC) used 64 vCPU-seconds.", "A calculation may also rest on runs that weren't added for it."]}}